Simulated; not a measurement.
{"formula": "YMgRh2", "space_group": "P4/mmm", "property": "electric field gradients and quadrupole couplings", "method": {"name": "r²SCAN", "program": "dft", "known_error": "In our tests on 74 crystals, 83 quadrupole couplings of various elements lay typically 10% from the measured ones, and within 25% four times in five, though small ones can be far off."}, "notes": ["The gradients are for atoms at rest. Vzz is the tensor's principal value of largest size. A coupling is the size of eQVzz/h, for the isotope's tabulated quadrupole moment Q (Stone, IAEA, INDC(NDS)-0833, 2021)."], "caution": "Some of these results are doubtful; see the notes after them.", "structure": {"cell": {"a": 4.543, "c": 3.36}, "sites": [["Y", "1a", 0, 0, 0], ["Mg", "1c", 0.5, 0.5, 0], ["Rh", "2e", 0, 0.5, 0.5]], "relaxed_in": "r²SCAN", "starting_structure": "a calculated one from the Alexandria database"}, "values": {"sites": {"Y": {"Vzz_1e21_V_per_m2": 2.58, "asymmetry": 0.0}, "Mg": {"Vzz_1e21_V_per_m2": -0.13, "asymmetry": 0.0, "Vzz_axis": "along c", "isotope": "25Mg", "quadrupole_coupling_size_MHz": 0.613, "highest_NQR_line_MHz": 0.184}, "Rh": {"Vzz_1e21_V_per_m2": -7.52, "asymmetry": 0.7}}}, "ground_state": {"method": "r²SCAN", "program": "dft", "energy_above_hull_meV_per_atom": 0, "magnetic_order": "none"}, "notes_on_the_results": {"notes": ["At Y and Rh, a coarser mesh of k-points may change the gradient by up to a quarter, or by 0.04 × 10²¹ V/m² where it is small."]}, "run_times": {"this_property": ["r²SCAN single point with electric field gradients (4 atoms, 14,256 k-points): 14 s on 16 vCPUs (AMD EPYC).", "r²SCAN single point with electric field gradients (4 atoms, 5,508 k-points): 20 s on 4 vCPUs (AMD EPYC).", "Together these used 5.1 vCPU-minutes."]}}